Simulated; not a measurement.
{"formula": "Y2CoIr2", "space_group": "Immm", "property": "magnetic moments under pressure", "method": {"name": "r²SCAN, from cells of slightly less and more volume with the shape and atoms relaxed, at 0 K", "program": "dft", "known_error": "In our tests of r²SCAN on three strongly magnetic metals, the net moment's fall with pressure was within 12% of the measured one in two of them, but three times too small in YFe₂, and in 29 crystals whose d ln m/d ln V was 1 or more, another meta-GGA found no magnetic order in half, and typically differed by a factor of two in the rest."}, "notes": ["The values leave out spin–orbit coupling.", "The remaining notes are on the crystal's structure and ground state.", "r²SCAN puts the magnetic metals Cr, Fe and Co too low in energy beside many of their compounds, so one that has been made can seem unstable, most of all where that element is among its competing phases.", "r²SCAN can give a metal moments that are too large, or that the real one lacks, and can choose the wrong order."], "values": {"log_moment_slope_with_log_volume": 0.73, "hydrostatic_bulk_modulus_GPa": 135}, "structure": {"cell": {"a": 4.126, "b": 5.603, "c": 8.447}, "sites": [["Y", "4i", 0, 0, 0.3015], ["Co", "2b", 0, 0.5, 0.5], ["Ir", "4g", 0, 0.2571, 0]], "relaxed_in": "r²SCAN", "starting_structure": "a calculated one from the Alexandria database"}, "ground_state": {"method": "r²SCAN", "program": "dft", "energy_above_hull_meV_per_atom": 20, "magnetic_order": "antiferromagnetic"}, "notes_on_the_results": {"notes": ["With 2% less and more volume (steps of 0.02 in ln V), and the shape and atoms relaxed, in the same magnetic order, the pressure changes by +2.82 and −2.59 GPa, which is a bulk modulus of 135 GPa. Each 1% of volume changes a by 0.29%, b by 0.29% and c by 0.42%.", "The integral of the spin density's size, which is 0.58 μB per atom, changes by −1.50% when squeezed and by +1.43% when stretched, so d ln m/d ln V is 0.73."]}, "run_times": {"this_property": ["r²SCAN relaxation in a fixed cell, 6 runs (10 atoms, 480 k-points, spin-polarised): from 29 s to 68 s (both of those: 3 steps) on 16 vCPUs (Intel Xeon), summing to 4.1 min."]}}